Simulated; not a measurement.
{"formula": "InGa4Sb5", "space_group": "R3m", "property": "Seebeck coefficient against doping and temperature", "of": {"carriers": "electrons"}, "method": {"name": "Boltzmann equation at a constant relaxation time, on r²SCAN's bands with spin–orbit coupling and without rVV10", "program": "The DFT code and BoltzTraP2 26.3.1", "known_error": "In our tests on six undoped semimetals at 300 K, it had the wrong sign in four, and missed the measured coefficients by 9 to 177 μV/K. In later tests with the DFT code on ScAs and WSi₂, whose bands overlap by over 1 eV, it had the right signs, and missed their small coefficients by up to 7 μV/K. In our tests on 18 doped crystals with gaps under 1 eV in r²SCAN, it missed 76 measured coefficients by 24 μV/K in the median, and nine in ten by under 100."}, "notes": ["BoltzTraP2 interpolated the bands from 122 k-points that symmetry leaves distinct, and misses further points near the edges by about 12 meV.", "The undoped values hang on the gap, and the coefficient above all on the assumption that electrons and holes have the same relaxation time.", "Each mass is that of one parabolic band with as many electrons and the same conductivity or Seebeck coefficient. Those are of the electrons alone, and count the undoped crystal's own among them.", "The values without an axis are for grains of all orientations side by side.", "While one sign of carrier conducts, the coefficient depends on how the relaxation time changes with energy, and not on its length. The second set of values has scattering in proportion to the density of states, which in doped crystals missed measurements by more, nearly always falling short, and sometimes had the wrong sign.", "Doping only moves the Fermi level in the static crystal's bands, which is crude at 10²¹ per cm³. Phonon drag and polarons are left out, and whether the crystal can be so doped or so heated isn't calculated.", "The remaining notes are on the crystal's structure and ground state.", "With spin–orbit coupling a gap in r²SCAN+rVV10 is usually too narrow, so it needn't be nearer the real one than the gap without."], "caution": "Some of these results are doubtful; see the notes after them.", "values": {"seebeck_coefficient_microvolt_per_K": null}, "structure": {"cell": {"a": 4.373, "c": 53.734}, "sites": [["In", "3a", 0, 0, 0], ["Ga", "3a", 0, 0, 0.1988], ["Ga", "3a", 0, 0, 0.4017], ["Ga", "3a", 0, 0, 0.5973], ["Ga", "3a", 0, 0, 0.8002], ["Sb", "3a", 0, 0, 0.0523], ["Sb", "3a", 0, 0, 0.248], ["Sb", "3a", 0, 0, 0.4509], ["Sb", "3a", 0, 0, 0.6463], ["Sb", "3a", 0, 0, 0.8495]], "relaxed_in": "r²SCAN+rVV10", "starting_structure": "a calculated one from the Materials Project"}, "ground_state": {"method": "r²SCAN+rVV10", "program": "dft", "energy_above_hull_meV_per_atom": 15, "magnetic_order": "none"}, "notes_on_the_results": {"notes": ["The interpolation misses further points near the edges by about 12 meV, which is more than our check allows. So the figures are only a guide, and aren't counted as this crystal's values.", "The undoped crystal's own electrons and holes change the coefficient by 10 μV/K or more up to 10¹⁸ per cm³ at 300 K, up to 10¹⁹ at 600 K and up to 10¹⁹ at 900 K, and the second set's often at heavier doping and lower temperature too. Those values hang on the gap, and on giving electrons and holes the same relaxation time. r²SCAN usually makes a gap too narrow. HSE06 gives these bands a gap of 0.24 eV.", "The bands have next to no gap or overlap, against a gap of 0.13 eV without spin–orbit coupling. A narrow gap or an overlap can change much with the method, and these results with it.", "Within 0.3 eV of their bottom, the conduction bands have minima at Γ (one valley) and at Γ (one valley, 0.16 eV higher).", "A null Seebeck coefficient at one doping is where the Fermi level would lie over 0.5 eV beyond the gap, which wasn't calculated.", "The highest power factor is sought among the dopings of 10¹⁷ to 10²¹ per cm³ that give the coefficient the carriers' own sign, and leave the Fermi level within 0.5 eV of the gap. At 900 K it is still rising at one of those limits. At 300 and 600 K its coefficient is under 100 μV/K in size, so the carriers' own conduction of heat would leave a poor thermoelectric.", "The remaining notes are on the crystal's structure and ground state.", "In r²SCAN+rVV10, a gap as narrow as this crystal's is often half the real one, or less."]}, "run_times": {"this_property": ["r²SCAN single point, 2 runs (10 atoms): 9 s (49 k-points) and 15 s (169 k-points) on 4 vCPUs (AMD EPYC).", "r²SCAN single point with band energies, 3 runs (10 atoms, 100 k-points): from 15 s (bands at 3 k-points) to 29 s (bands at 55 k-points) on 4 vCPUs (AMD EPYC), summing to 62 s.", "r²SCAN+SOC single point with band energies, 4 runs (10 atoms, 100 k-points): from 22 s (bands at 21 k-points) to 44 s (bands at 75 k-points) on 16 vCPUs (AMD EPYC), summing to 1.9 min.", "BoltzTraP2, band interpolation and Boltzmann transport (10 atoms, 22 bands, 122 irreducible k-points): 13 s on 4 vCPUs (AMD EPYC).", "BoltzTraP2, band interpolation and search for valleys (10 atoms, 22 bands, 122 irreducible k-points): 11 s on 4 vCPUs (AMD EPYC).", "Together these used 38 vCPU-minutes."]}}